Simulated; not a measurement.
{"formula": "Ca2GaVO6", "space_group": "P2_1/c", "property": "band gap under pressure", "method": {"name": "r²SCAN, from cells of slightly less and more volume with the shape and atoms relaxed, at 0 K", "program": "dft", "known_error": "In our tests of r²SCAN on nine mostly stiff crystals without moments, the gap's dE/d ln V was on average 1.0 eV from the measured one and its dE/dP 7 meV per GPa, though a soft crystal's error per GPa can be many times that."}, "notes": ["The remaining notes are on the crystal's structure and ground state.", "In our tests on thirteen oxides of pentavalent V, the gap in r²SCAN was from 13% narrower than the measured one to 30% wider, and more often wider."], "structure": {"cell": {"a": 5.296, "b": 5.364, "c": 9.187, "beta": 125.14}, "sites": [["Ca", "4e", 0.2575, 0.0406, 0.7494], ["Ga", "2a", 0, 0, 0], ["V", "2d", 0.5, 0, 0.5], ["O", "4e", 0.1854, 0.0148, 0.2564], ["O", "4e", 0.2547, 0.7058, 0.0365], ["O", "4e", 0.3333, 0.2181, 0.0378]], "relaxed_in": "r²SCAN", "starting_structure": "a calculated one from the Alexandria database"}, "values": {"gap_slope_with_pressure_meV_per_GPa": 12.6, "gap_slope_with_log_volume_eV": -2.4, "least_direct_gap_slope_with_log_volume_eV": -2.56, "hydrostatic_bulk_modulus_GPa": 190}, "ground_state": {"method": "r²SCAN", "program": "dft", "energy_above_hull_meV_per_atom": 65, "band_gap_eV": 2.2, "magnetic_order": "none"}, "notes_on_the_results": {"notes": ["With 2% less and more volume (steps of 0.02 in ln V), and the shape and atoms relaxed, the pressure changes by +3.97 and −3.64 GPa, which is a bulk modulus of 190 GPa. Each 1% of volume changes a by 0.32%, b by 0.35% and c by 0.32%, and the angles too.", "The r²SCAN gap changes by +48 meV when squeezed and by −48 meV when stretched, so dE/d ln V is −2.40 eV and dE/dP is 12.6 meV per GPa.", "The least direct gap changes by +52 meV when squeezed and by −51 meV when stretched, so its dE/d ln V is −2.56 eV and its dE/dP is 13.4 meV per GPa."]}, "run_times": {"this_property": ["r²SCAN relaxation in a fixed cell, 7 runs (20 atoms, 200 k-points): from 10 s (1 step) to 25 s (4 steps) on 16 vCPUs (AMD EPYC), summing to 2.0 min.", "r²SCAN single point with band energies, 3 runs (20 atoms, 48 k-points, bands at 56 k-points): 6 to 9 s each on 16 vCPUs (AMD EPYC), summing to 23 s.", "Together these used 38 vCPU-minutes."]}}